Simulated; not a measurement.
{"formula": "Ba2CuPtO6", "space_group": "P-3m1", "property": "orbital make-up of the electronic states", "method": {"name": "r²SCAN+U (U = 3 eV on Cu), with Löwdin's projections of the states", "program": "our DFT code", "known_error": "In our tests on eleven compounds of Cr to Ni, VASP's U, which acts on other orbitals than our DFT code's, gave the d states 1 to 9 points more of the valence edge, in one made the lowest empty state another band's, and moved the d states' centre up by up to 0.4 eV and the anion's p down by up to 0.6 in the five where those were compared, while another choice of orbitals often changes a share by 10 to 60% of itself."}, "notes": ["Our DFT code projects the states on free atoms' orbitals, made orthogonal by Löwdin's method, and our own script averages over energy, so counts and shares are approximate.", "A shell's centre is the mean energy of the middle 80% of its filled states, over all its element's atoms, and its marks are the means around their 10% and 90% points. Its count includes its share of the bonds, so a formally empty shell has one too.", "What a shell has below the lowest energy that is counted, as in the 2s bands of N, O and F, is left out, so its count can be short.", "Energies are from the Fermi level, and states are counted down to −12 eV, or −17 for Ba 5p. A shell may have gaps between its marks, so its centre is a mean and needn't be a level. Weight in a distant band can pull a mark far out, and the centre too.", "The U lowers the filled states of the shell that it acts on and raises the empty ones, so these figures depend on its size.", "Densities of states are of both spins, and are converged to about 5%, except beside narrow peaks and in dips. Those at the Fermi level are averaged over about 0.1 eV, so beside a steep edge they take in its tail.", "The rest of the states lies in shells that aren't named, such as most elements' outer s, or in no orbital, as between the atoms. Most metals' empty p shells aren't projected on, so their neighbours' counts and shares take in part of that weight.", "The empty d shell of Ba is projected on for the shares, and not for the counts.", "The d shell of Ba is wide enough to take in part of the neighbours' states, so its weight at the Fermi level can be too high.", "These states are calculated without spin–orbit coupling, which would split Ba 5p and Pt 5d.", "The remaining notes are on the crystal's structure and ground state.", "r²SCAN+U can choose the wrong magnetic order, or give one to a crystal that really has none."], "caution": "The crystal's structure or ground state is in some doubt; see the notes after the results.", "values": {"filled_shells": {"Ba 5p": {"electrons_per_atom": 5.9, "centre_eV": -11.26, "lower_mark_eV": -11.5, "upper_mark_eV": -10.5}, "Cu 3d": {"electrons_per_atom": 9.0, "centre_eV": -4.86, "lower_mark_eV": -6.4, "upper_mark_eV": -2.3}, "Pt 5d": {"electrons_per_atom": 7.4, "centre_eV": -4.42, "lower_mark_eV": -6.5, "upper_mark_eV": -0.4}, "O 2p": {"electrons_per_atom": 5.0, "centre_eV": -2.68, "lower_mark_eV": -5.9, "upper_mark_eV": -0.7}}, "states_at_the_fermi_level_per_eV_per_atom": 0.44, "mean_states_per_eV_per_atom_in_ranges_from_the_fermi_level": {"−1.5 to 0 eV": 0.76, "−0.3 to 0 eV": 0.68, "0 to 0.3 eV": 0.31, "0 to 1.5 eV": 0.2}, "shares_at_the_fermi_level_percent": {"O 2p": 61, "Pt 5d": 30, "Cu 3d": 4, "Ba 5d": 2, "the rest": 3}, "states_at_the_fermi_level_per_eV_per_atom_of_its_element": {"Ba 5d": 0.05, "Cu 3d": 0.18, "Pt 5d": 1.33, "O 2p": 0.45}}, "structure": {"cell": {"a": 5.705, "c": 5.098}, "sites": [["Ba", "2d", "1/3", "2/3", 0.2388], ["Cu", "1a", 0, 0, 0], ["Pt", "1b", 0, 0, 0.5], ["O", "6i", 0.1548, 0.8452, 0.7492]], "relaxed_in": "r²SCAN+U (U = 3 eV on Cu)", "starting_structure": "a calculated one from the Alexandria database"}, "ground_state": {"method": "r²SCAN+U", "program": "our DFT code", "energy_above_hull_meV_per_atom": 63, "magnetic_order": "ferromagnetic", "kind_of_order_is_decided_in_this_method": false}, "notes_on_the_results": {"notes": ["Within 1.5 eV of the Fermi level the density of states, per eV and atom and averaged over about 0.1 eV, is highest (1.05) at −1.35 eV. Unaveraged, it is under 0.002, as in a gap or a very light band, from about +0.38 to +0.73 eV.", "The remaining notes are on the crystal's structure and ground state.", "The magnetic order is undecided, since the lowest states are too close to rank with confidence.", "The electrons with a U may settle in several states, and this is the lowest that a search found in this cell.", "The crystal comes out as a metal with its U, which suits insulators: a U favours moments, and an order of charges or orbitals that would open a gap can be missed.", "Spin–orbit coupling takes the ground state's density of states at the Fermi level from 0.44 to 0.17 per eV per atom."]}, "run_times": {"this_property": ["Our DFT code, r²SCAN+U single point with density of states, 2 runs (10 atoms, 7×7×7 k-mesh, 13×13×13 k-mesh for the density of states, spin-polarised): 31 to 32 s each on 16 vCPUs (AMD EPYC).", "Of these, the runs added for the analysis of the shells (methods run: r²SCAN+U) used 8.5 vCPU-minutes.", "Of these, the runs added for the analysis of the Fermi level (methods run: r²SCAN+U) used 8.3 vCPU-minutes.", "A calculation may also rest on runs that weren't added for it."]}}